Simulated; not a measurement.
{"material": "amorphous SiO₂/largely crystalline HfO₂ with an oxide layer of 75% Nb and 25% Be", "family": "dipole layers between amorphous silica and largely crystalline hafnia", "design": {"dopant": "Nb", "codopant": "Be", "share": 25}, "added_cations_1e14_per_cm2": {"Be": 1.81, "Nb": 5.44}, "method": "Learned potentials made this structure. NEP89 quenched the two films, and PET-MAD relaxed them, and then, with every mass set to 25 u, melted the middle of the stack at 5000 K, held it at 3200 K for 4.5 ps, cooled it to 1400 K in 9 ps and then to 100 K, and relaxed it. r²SCAN at 500 eV (PAW, Γ point, dipole correction) then relaxed it for up to 12 steps, towards 0.12 eV/Å. Atoms tagged 0 stayed where the potentials put them, and those tagged 2 moved as one body. The undoped stacks' and crystalline oxides' values were calculated beforehand in the DFT code, with the same PAW files. A threshold shift is the vacuum step of a blank, which is the same stack with a layer of HfO₂, less this stack's.", "check_against_measurements": "This method missed its check: for six elements, differences between mean shifts were 0.32 V off, where 0.25 was allowed and predicting no change gives 0.44. That supports a large change's direction, and not its size. The other quantities are unchecked. No measured shift was compared for Be. No measured shift was compared for Nb.", "limits": "There is no silicon channel, gate metal or fixed charge, and the layer was put at the interface by hand. The potentials have no explicit long-range electrostatics. PET-MAD's energies favour large dipoles more than r²SCAN's do, so it probably exaggerates differences between layers. The slab's free faces can set its gap. The melt's height is fixed by an assumed volume for each oxide, which the added thickness mostly repeats.", "note": "This is one small glass. Its step scatters from glass to glass by 0.6 to 1.2 V, depending on the layer, so only the mean of many is a prediction. A state's shares are as the DFT code divides it among the atoms, and another division would give other shares.", "zero_of_the_shifts": "The blank only adds HfO₂ to HfO₂, which should shift nothing, yet its vacuum step lies 0.26 ± 0.05 V from that of the stack with no layer, for an unknown cause. So the zero of these shifts is unsure by about that much, and those from the blank were mostly more negative than the measured ones. This layer's mean shift is negative from the blank and positive from the stack with no layer, so the calculation doesn't show which way it moves a threshold.", "threshold_shift_of_all_cells_V": {"mean": -0.161, "standard_error": 0.064, "cells": 128, "mean_from_the_stack_with_no_layer": 0.104}, "r2SCAN": {"vacuum_step_hafnia_less_silica_eV": -0.806, "slab_gap_eV": 2.425, "highest_filled_state_shares": {"O": 0.96, "Si": 0.0, "Hf": 0.04, "Be": 0.0, "Nb": 0.0}, "lowest_empty_state_shares": {"O": 0.31, "Si": 0.01, "Hf": 0.07, "Be": 0.0, "Nb": 0.61}, "threshold_shift_V": -0.617, "largest_force_left_eV_per_angstrom": 0.091, "dopants": {"Be": {"effective_coordination_number": 2.85, "oxygen_bond_angstrom": 1.522, "share_of_its_oxygens_on_Si": 0.83, "share_of_its_oxygens_on_Hf": 0.0}, "Nb": {"effective_coordination_number": 4.35, "oxygen_bond_angstrom": 1.901, "share_of_its_oxygens_on_Si": 0.31, "share_of_its_oxygens_on_Hf": 0.62}}, "Si_O_Si_bridges": 41, "oxygens_on_one_Si": 14, "O_O_bonds": 0}, "structure_from_the_learned_potentials": {"cell_angstrom": [10.5, 10.5, 29.0], "elements": "O O Si O O O O O O Si Si O Si Si Si O O O Si O O O Si O O O Si Si O O Si O O O Si O Si O O Si O O O O O Si O Si O Si Si O O Si Si Si O O O O O Si O O O O Si Si O O O O Hf Hf O Hf O O Hf O Hf O O Hf Hf O Hf O Hf O O O O O O Hf O O O O O Hf O Hf O O Hf Hf O O Hf O O O O O O O O O Hf O O O O Hf O O Hf Hf Hf O O Hf O Hf Hf O O O O O Hf O O O Be O O O O Nb O Nb O O O O Nb O O Be O Nb O Nb O O Nb", "tags": "1000010001111101010001000001111010010001110111011001110010010001001010101112121211112221212222111111221111212121222121221211221211112222222211221111111111111111111111111", "positions_angstrom": [[1.94, 5.43, 10.717], [2.27, 1.735, 8.277], [4.449, 5.534, 6.079], [8.019, 7.15, 5.086], [8.524, 3.012, 6.311], [0.67, 3.18, 10.501], [5.318, 6.712, 5.338], [0.569, 9.319, 8.527], [6.514, 10.289, 7.577], [2.886, 0.791, 9.433], [4.978, 7.012, 13.618], [5.808, 8.48, 9.625], [0.824, 4.15, 14.496], [2.284, 9.069, 11.05], [6.81, 8.898, 8.394], [8.843, 9.911, 11.892], [5.598, 1.404, 5.714], [8.317, 9.062, 9.015], [6.651, 0.181, 5.979], [6.735, 7.722, 7.284], [9.37, 0.597, 7.73], [6.318, 9.317, 12.065], [8.494, 4.187, 7.424], [1.124, 5.967, 8.202], [9.398, 8.479, 6.777], [2.342, 7.92, 7.055], [1.857, 1.486, 6.689], [9.593, 3.28, 10.073], [4.098, 1.579, 10.144], [0.756, 2.612, 14.999], [9.155, 1.029, 11.943], [7.057, 4.287, 8.124], [10.038, 4.894, 15.213], [2.818, 5.676, 5.985], [5.484, 4.293, 8.469], [8.05, 1.728, 12.936], [4.62, 2.615, 6.212], [8.17, 0.663, 5.542], [8.886, 5.684, 7.007], [5.232, 8.56, 11.147], [4.82, 7.191, 12.011], [5.042, 4.145, 10.021], [1.88, 10.378, 6.457], [2.022, 7.834, 10.065], [10.135, 6.685, 10.222], [1.129, 6.477, 9.776], [4.791, 5.529, 7.674], [1.594, 4.061, 11.476], [1.459, 9.204, 12.405], [1.972, 9.331, 7.69], [1.638, 6.504, 6.736], [9.012, 1.794, 10.512], [2.298, 4.706, 14.946], [3.898, 4.404, 15.028], [9.27, 1.555, 6.407], [6.573, 7.714, 5.665], [9.29, 7.947, 13.931], [0.367, 1.914, 6.13], [4.869, 4.063, 5.479], [7.367, 3.898, 14.626], [4.868, 2.918, 7.813], [9.285, 6.987, 6.125], [3.149, 9.836, 8.682], [5.539, 2.685, 12.094], [9.59, 3.572, 8.452], [6.321, 9.27, 5.192], [4.416, 2.961, 10.957], [9.541, 9.507, 8.033], [1.838, 0.208, 10.593], [3.066, 2.214, 5.892], [4.265, 4.531, 16.591], [0.346, 6.641, 5.734], [5.402, 7.26, 19.443], [8.459, 4.891, 19.755], [8.283, 0.22, 18.332], [3.197, 0.773, 22.376], [6.613, 0.718, 20.231], [8.446, 9.864, 21.897], [6.149, 10.256, 18.525], [6.695, 7.459, 23.911], [8.428, 1.605, 19.873], [5.398, 5.394, 18.597], [10.06, 6.012, 20.243], [4.489, 1.182, 15.966], [10.196, 6.02, 22.387], [3.192, 4.646, 23.861], [8.45, 3.356, 23.484], [4.668, 5.472, 14.045], [4.948, 8.607, 23.482], [6.683, 8.306, 18.183], [1.448, 7.136, 22.095], [4.945, 1.891, 22.091], [4.947, 7.138, 22.093], [3.194, 9.896, 23.844], [6.934, 6.257, 20.285], [6.055, 8.05, 16.134], [2.847, 2.058, 17.079], [10.089, 0.546, 20.212], [4.404, 7.319, 17.264], [0.731, 8.493, 19.409], [10.195, 7.458, 23.91], [3.197, 6.019, 22.388], [4.603, 9.215, 19.418], [3.312, 5.525, 18.121], [0.814, 4.297, 12.889], [2.3, 9.553, 17.749], [6.696, 6.023, 22.385], [2.059, 2.529, 18.913], [10.2, 2.206, 23.904], [9.464, 3.208, 19.514], [8.447, 8.61, 23.482], [4.191, 7.938, 14.775], [8.452, 4.615, 21.905], [1.451, 1.89, 22.086], [1.442, 9.862, 21.897], [5.161, 9.851, 16.647], [6.699, 9.902, 23.854], [6.111, 1.05, 14.738], [4.952, 9.863, 21.898], [10.201, 4.648, 23.862], [2.591, 9.322, 19.808], [3.197, 2.203, 23.911], [1.529, 4.585, 18.548], [0.112, 1.138, 12.594], [4.942, 4.612, 21.905], [4.946, 3.355, 23.486], [9.215, 5.449, 17.861], [6.697, 4.649, 23.856], [10.21, 10.028, 18.43], [1.33, 1.118, 16.051], [0.324, 6.538, 18.487], [3.385, 6.801, 19.811], [8.445, 7.139, 22.093], [10.198, 0.771, 22.378], [6.696, 2.209, 23.907], [1.447, 8.606, 23.482], [6.696, 0.773, 22.379], [3.199, 7.456, 23.913], [10.196, 9.9, 23.853], [8.448, 1.89, 22.091], [10.212, 10.371, 16.179], [6.87, 3.319, 19.861], [1.449, 3.355, 23.483], [1.447, 4.611, 21.902], [4.447, 2.904, 14.662], [3.838, 3.486, 19.103], [1.08, 0.151, 12.084], [7.782, 9.159, 15.782], [1.234, 8.322, 15.379], [3.86, 9.371, 11.188], [7.256, 3.771, 17.286], [6.532, 2.482, 13.68], [7.383, 6.402, 16.108], [9.542, 8.687, 15.632], [0.634, 1.33, 17.982], [2.902, 0.05, 15.342], [7.983, 6.981, 11.533], [2.71, 0.809, 19.97], [7.928, 8.391, 12.593], [6.485, 7.543, 14.014], [8.79, 4.438, 10.827], [8.983, 5.934, 10.811], [3.041, 3.353, 11.726], [5.691, 3.514, 18.476], [1.966, 6.848, 17.279], [2.789, 8.439, 16.257], [9.781, 8.045, 17.407], [5.501, 1.665, 17.73], [8.27, 4.854, 16.101]]}, "structure_after_r2SCAN": {"cell_angstrom": [10.5, 10.5, 29.0], "elements": "O O Si O O O O O O Si Si O Si Si Si O O O Si O O O Si O O O Si Si O O Si O O O Si O Si O O Si O O O O O Si O Si O Si Si O O Si Si Si O O O O O Si O O O O Si Si O O O O Hf Hf O Hf O O Hf O Hf O O Hf Hf O Hf O Hf O O O O O O Hf O O O O O Hf O Hf O O Hf Hf O O Hf O O O O O O O O O Hf O O O O Hf O O Hf Hf Hf O O Hf O Hf Hf O O O O O Hf O O O Be O O O O Nb O Nb O O O O Nb O O Be O Nb O Nb O O Nb", "tags": "1000010001111101010001000001111010010001110111011001110010010001001010101112121211112221212222111111221111212121222121221211221211112222222211221111111111111111111111111", "positions_angstrom": [[2.203, 5.391, 10.586], [2.27, 1.735, 8.277], [4.449, 5.534, 6.079], [8.019, 7.15, 5.086], [8.524, 3.012, 6.311], [0.758, 3.244, 10.437], [5.318, 6.712, 5.338], [0.569, 9.319, 8.527], [6.514, 10.289, 7.577], [2.935, 0.797, 9.412], [5.317, 6.916, 13.562], [5.831, 8.498, 9.623], [1.163, 4.133, 14.371], [2.389, 9.06, 11.07], [6.81, 8.898, 8.394], [9.0, 9.908, 11.785], [5.598, 1.404, 5.714], [8.323, 9.054, 9.01], [6.651, 0.181, 5.979], [6.735, 7.722, 7.284], [9.37, 0.597, 7.73], [6.483, 9.302, 12.066], [8.494, 4.187, 7.424], [1.124, 5.967, 8.202], [9.398, 8.479, 6.777], [2.342, 7.92, 7.055], [1.857, 1.486, 6.689], [9.667, 3.286, 10.059], [4.191, 1.541, 10.089], [1.182, 2.573, 14.783], [9.298, 1.02, 11.848], [7.057, 4.287, 8.124], [10.391, 4.818, 15.146], [2.818, 5.676, 5.985], [5.484, 4.293, 8.469], [8.215, 1.764, 12.809], [4.62, 2.615, 6.212], [8.17, 0.663, 5.542], [8.886, 5.684, 7.007], [5.358, 8.57, 11.175], [5.036, 7.165, 11.991], [5.083, 4.134, 10.021], [1.88, 10.378, 6.457], [2.1, 7.841, 10.07], [10.316, 6.564, 10.363], [1.267, 6.447, 9.782], [4.791, 5.529, 7.674], [1.757, 4.07, 11.385], [1.548, 9.214, 12.413], [1.972, 9.331, 7.69], [1.638, 6.504, 6.736], [9.156, 1.765, 10.415], [2.637, 4.7, 14.792], [4.224, 4.372, 14.918], [9.27, 1.555, 6.407], [6.573, 7.714, 5.665], [9.598, 7.928, 13.751], [0.367, 1.914, 6.13], [4.869, 4.063, 5.479], [7.65, 3.905, 14.57], [4.868, 2.918, 7.813], [9.285, 6.987, 6.125], [3.149, 9.836, 8.682], [5.673, 2.613, 12.035], [9.59, 3.572, 8.452], [6.321, 9.27, 5.192], [4.526, 2.902, 10.937], [9.541, 9.507, 8.033], [1.941, 0.2, 10.603], [3.066, 2.214, 5.892], [4.664, 4.612, 16.433], [0.346, 6.641, 5.734], [5.939, 7.21, 19.381], [9.065, 4.839, 19.612], [8.853, 0.167, 18.174], [3.894, 0.8, 22.198], [7.25, 0.716, 20.071], [9.144, 9.892, 21.719], [6.674, 10.23, 18.437], [7.393, 7.487, 23.732], [9.093, 1.556, 19.682], [5.95, 5.288, 18.519], [10.669, 5.977, 20.075], [4.917, 1.142, 15.938], [10.894, 6.048, 22.209], [3.89, 4.674, 23.683], [9.147, 3.383, 23.305], [5.029, 5.354, 13.876], [5.645, 8.635, 23.303], [7.201, 8.296, 18.102], [2.145, 7.164, 21.917], [5.642, 1.919, 21.912], [5.644, 7.166, 21.914], [3.892, 9.924, 23.666], [7.567, 6.24, 20.106], [6.47, 7.985, 16.117], [3.27, 2.079, 16.921], [10.768, 0.516, 20.011], [4.946, 7.276, 17.314], [1.238, 8.442, 19.281], [10.892, 7.486, 23.732], [3.894, 6.047, 22.209], [5.072, 9.177, 19.319], [3.847, 5.48, 18.06], [1.012, 4.386, 12.789], [2.618, 9.595, 17.598], [7.393, 6.05, 22.206], [2.439, 2.55, 18.745], [10.898, 2.234, 23.726], [10.145, 3.169, 19.356], [9.144, 8.638, 23.304], [4.564, 7.782, 14.776], [9.149, 4.642, 21.726], [2.148, 1.918, 21.907], [2.139, 9.89, 21.719], [5.627, 9.818, 16.574], [7.396, 9.93, 23.675], [6.502, 1.081, 14.688], [5.649, 9.891, 21.72], [10.899, 4.676, 23.683], [3.066, 9.386, 19.68], [3.894, 2.23, 23.732], [2.011, 4.589, 18.355], [0.235, 1.164, 12.527], [5.639, 4.64, 21.726], [5.643, 3.383, 23.307], [9.698, 5.434, 17.721], [7.394, 4.677, 23.677], [10.784, 9.961, 18.217], [1.781, 1.114, 15.865], [0.817, 6.525, 18.311], [3.994, 6.614, 19.812], [9.142, 7.167, 21.915], [10.896, 0.799, 22.199], [7.394, 2.237, 23.728], [2.144, 8.634, 23.304], [7.394, 0.801, 22.2], [3.896, 7.484, 23.735], [10.893, 9.928, 23.674], [9.145, 1.918, 21.912], [10.681, 10.329, 15.924], [7.516, 3.278, 19.83], [2.147, 3.383, 23.305], [2.144, 4.639, 21.724], [4.755, 2.856, 14.598], [4.288, 3.443, 18.988], [1.191, 0.154, 12.059], [8.182, 9.141, 15.645], [1.69, 8.264, 15.207], [3.962, 9.339, 11.26], [7.724, 3.68, 17.268], [6.746, 2.531, 13.607], [7.79, 6.352, 16.056], [9.918, 8.675, 15.45], [1.055, 1.346, 17.746], [3.366, 0.009, 15.233], [8.074, 6.982, 11.414], [3.228, 0.838, 19.734], [8.137, 8.363, 12.515], [6.822, 7.459, 13.941], [8.839, 4.394, 10.859], [9.089, 5.882, 10.852], [3.14, 3.27, 11.694], [6.202, 3.427, 18.551], [2.504, 6.85, 17.185], [3.172, 8.411, 16.131], [10.27, 8.03, 17.213], [5.96, 1.626, 17.691], [8.639, 4.78, 16.029]]}, "run_times": ["melt and quench of 2 cells with the learned potential PET-MAD, 64 runs (169 atoms): 3,645 to 6,798 s each on 4 vCPUs (AMD EPYC).", "r²SCAN relaxation, 128 runs (169 atoms): 113 to 1,267 s each on 16 vCPUs (AMD EPYC, Intel Xeon).", "HSE06 single point, 4 runs (169 atoms): 490 to 841 s each on 16 vCPUs (AMD EPYC, Intel Xeon)."]}